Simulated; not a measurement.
{"formula": "Pb3O4", "space_group": "P4_2/mbc", "property": "surface energy and band edges", "of": {"face": "(1 0 0)", "termination": "Pb (out of PbO2), with 2 O (out of PbO2) at 1.47 Å and Pb at 1.70 Å beneath it as cut"}, "method": {"name": "r²SCAN on a slab, with HSE06 for the band edges that are marked so", "program": "dft", "known_error": "In our tests on ten faces, ionisation energies were on average 0.4 eV off in HSE06 and 0.8 in r²SCAN, and up to 1.1 and 1.7 too low (MgO), and seven faces' affinities 0.3 and 0.4 eV off on average, and up to 0.9 and 1.2; the surface energy is untested."}, "notes": ["The cut isn't flat, but goes round some atoms.", "The cut breaks 6.8 Pb–O (2.33 Å) bonds per nm², for the two new faces together.", "The slab is bare and stoichiometric. A learned potential (PET-OMat) chose its cut and starting positions, from which r²SCAN relaxed it, with its middle held. A reconstruction may have been missed.", "The remaining notes are on the crystal's structure and ground state.", "The gap in r²SCAN is typically 20 to 30% too narrow, by our tests."], "structure": {"cell": {"a": 8.903, "c": 6.629}, "sites": [["Pb", "4d", 0, 0.5, 0.25], ["Pb", "8h", 0.1453, 0.1641, 0], ["O", "8g", 0.329, 0.829, 0.25], ["O", "8h", 0.0946, 0.6341, 0]], "relaxed_in": "r²SCAN", "starting_structure": "a measured one from the Crystallography Open Database", "slab": {"atoms": 84, "thickness_A": 26.7, "surface_cell": {"a": 6.63, "b": 8.91, "gamma": 90.0}}}, "values": {"surface_energy_J_per_m2": 0.33, "ionisation_energy_eV": 4.92, "electron_affinity_eV": 3.4, "ionisation_energy_hse06_eV": 5.24, "electron_affinity_hse06_eV": 3.15, "gap_at_face_eV": 1.53, "tensile_surface_stress_averaged_over_directions_N_per_m": 0.0, "outer_atoms_move_out_from_slab_middle_A": {"Pb": -0.16}}, "ground_state": {"method": "r²SCAN", "program": "dft", "energy_above_hull_meV_per_atom": 0, "magnetic_order": "none"}, "notes_on_the_results": {"notes": ["The values leave out spin–orbit coupling, which takes the crystal's gap from 1.53 to 1.48 eV, and can move both band edges.", "The remaining notes are on the crystal's structure and ground state.", "The crystal's relaxation began in space group Pbam with 28 atoms in the primitive cell, and ended within 0.03 Å of the higher symmetry of space group P4_2/mbc."]}, "run_times": {"this_property": ["The learned potential PET-OMat, first guess at the structure, which DFT may not use (28 atoms): 8 s on 4 vCPUs (Intel Xeon).", "The learned potential PET-OMat, screening and relaxations of candidate slabs, 3 runs (at most 128 atoms): from 1.8 min (1 face) to 12 min (12 faces) on 16 vCPUs, summing to 19 min.", "r²SCAN relaxation in a fixed cell, 5 runs (cell with vacuum): from 3.1 min (56 atoms, 6 k-points, 5 steps) to 8.8 min (84 atoms, 6 k-points, 7 steps) on 16 vCPUs, summing to 28 min.", "r²SCAN single point, 6 runs (cell with vacuum): from 53 s (56 atoms, 8 k-points) to 73 min (140 atoms, 8 k-points) on 16 vCPUs (AMD EPYC), summing to 85 min.", "r²SCAN single point, 5 runs: from 18 s (28 atoms, 32 k-points) to 2.1 min (56 atoms, 4 k-points, cell with vacuum) on 4 vCPUs (AMD EPYC), summing to 4.3 min.", "r²SCAN single point with band energies, 2 runs (84 atoms, cell with vacuum): 5.0 min (8 k-points, bands at 14 k-points) and 11 min (12 k-points, bands at 16 k-points) on 16 vCPUs (AMD EPYC).", "r²SCAN single point with band energies (28 atoms, 16 k-points, bands at 1 k-point): 15 s on 4 vCPUs (AMD EPYC).", "HSE06 single point, 3 runs: from 4.7 min (28 atoms, 16 k-points) to 38 min (56 atoms, 2 k-points, cell with vacuum) on 16 vCPUs, summing to 62 min.", "Together these used 56 vCPU-hours.", "These runs were for 3 cuts of its faces together."]}}